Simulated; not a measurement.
{"formula": "Rb3SiH7", "space_group": "P4/mbm", "property": "effective masses", "method": {"name": "r²SCAN without spin–orbit coupling or phonons, as the bare bands' conductivity masses, averaged over each edge's carriers at 300 K", "program": "The DFT code and BoltzTraP2 26.3.1", "known_error": "In our tests against HSE06 with spin–orbit coupling, r²SCAN's mean masses were 8% off for the electrons of 12 semiconductors and 13% off for the holes of nine, which were mostly too light."}, "notes": ["A carrier's mass is the harmonic mean over directions.", "The distance to the next band is the least at one k-point, among the states within 0.1 eV of the edge.", "The remaining notes are on the crystal's structure and ground state.", "The gap in r²SCAN is typically 20 to 30% too narrow, by our tests."], "values": {"electron_mass_mₑ": 0.71, "electron_masses_by_direction_mₑ": {"in the ab plane": 0.69, "along c": 0.77}, "electron_density_of_states_mass_mₑ": 0.7, "effective_density_of_conduction_states_at_300_K_per_cm3": 1.5e+19, "conduction_bottom_at": "Γ", "distance_to_the_next_conduction_band_eV": 1.3, "hole_mass_mₑ": 1.2, "hole_masses_by_direction_mₑ": {"in the ab plane": 1.4, "along c": 0.96}, "hole_density_of_states_mass_mₑ": 1.2, "effective_density_of_valence_states_at_300_K_per_cm3": 3.4e+19, "valence_top_at": "Z", "distance_to_the_next_valence_band_eV": 0.05}, "structure": {"cell": {"a": 7.776, "c": 5.773}, "sites": [["Rb", "2a", 0, 0, 0], ["Rb", "4h", 0.1785, 0.6785, 0.5], ["Si", "2d", 0, 0.5, 0], ["H", "2b", 0, 0, 0.5], ["H", "4g", 0.1456, 0.6456, 0], ["H", "8k", 0.397, 0.897, 0.1991]], "relaxed_in": "r²SCAN", "starting_structure": "a calculated one from the Alexandria database"}, "ground_state": {"method": "r²SCAN", "program": "dft", "energy_above_hull_meV_per_atom": 10, "magnetic_order": "none"}, "run_times": {"this_property": ["r²SCAN single point with band energies, 5 runs (22 atoms, 36 k-points): from 3 s (bands at 26 k-points) to 14 s (bands at 128 k-points) on 16 vCPUs, summing to 39 s.", "BoltzTraP2, band interpolation and Boltzmann transport (22 atoms, 5 bands, 224 irreducible k-points): 5 s on 4 vCPUs (Intel Xeon).", "Together these used 11 vCPU-minutes."]}}